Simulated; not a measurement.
{"formula": "Sr2Pt3InAl4", "space_group": "P-4m2", "property": "electric field gradients and quadrupole couplings", "method": {"name": "r²SCAN", "program": "dft", "known_error": "In our tests on 74 crystals, 83 quadrupole couplings of various elements lay typically 10% from the measured ones, and within 25% four times in five, though small ones can be far off."}, "notes": ["Spin–orbit coupling is left out, which can move the gradients at and beside Pt and In. In our tests it moved some heavy elements' by next to nothing, and Bi's in Bi₂Se₃ by over half."], "caution": "Some of these results are doubtful; see the notes after them.", "structure": {"cell": {"a": 4.37, "c": 10.815}, "sites": [["Sr", "2g", 0, 0.5, 0.2554], ["Pt", "1a", 0, 0, 0], ["Pt", "2g", 0, 0.5, 0.6215], ["In", "1b", 0.5, 0.5, 0], ["Al", "1c", 0.5, 0.5, 0.5], ["Al", "1d", 0, 0, 0.5], ["Al", "2g", 0, 0.5, 0.8558]], "relaxed_in": "r²SCAN", "starting_structure": "a calculated one from the Alexandria database"}, "values": {"sites": null}, "ground_state": {"method": "r²SCAN", "program": "dft", "energy_above_hull_meV_per_atom": 93, "magnetic_order": "none"}, "notes_on_the_results": {"notes": ["The gradients are for atoms at rest. Vzz is the tensor's principal value of largest size, in 10²¹ V/m², and η its asymmetry. A site's number counts its element's sites in the structure's order. None is given as a value, since a gradient at Pt didn't settle.", "The gradient at Pt1 didn't settle, since its Vzz of about −1.97 changes by 0.54 on a coarser mesh of k-points.", "At Pt2, Vzz = −10.2 along c (towards a neighbouring Al) and η = 0.07.", "By Löwdin's projections, Pt2's d orbitals hold 9.08 electrons, and dxy + dx²−y² − (dxz + dyz)/2 − dz² is +0.02, with z along the axis of Vzz. These counts move charge from anions to cations, so they compare only between sites with like neighbours, and to about 0.03 electron. A positive imbalance makes Vzz more positive, but uneven p orbitals, which aren't counted, often outweigh it.", "Vzz at other sites: Sr +2.92, In −9.33, Al1 +0.20, Al2 +0.11, Al3 −1.19.", "At another element's site that isn't called unsure, a coarser mesh of k-points may change the gradient by up to a quarter, or by 0.04 × 10²¹ V/m² where it is small."]}, "run_times": {"this_property": ["r²SCAN single point with electric field gradients, 2 runs (10 atoms, 800 eV cutoff): 43 s (968 k-points) and 92 s (1,960 k-points) on 16 vCPUs (Intel Xeon).", "r²SCAN single point (10 atoms, 432 k-points): 47 s on 4 vCPUs (Intel Xeon).", "Together these used 39 vCPU-minutes."]}}